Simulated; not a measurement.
{"material": "amorphous Zn₆₀Ga₄₀ oxide", "nominal_atomic_percent": {"Ga": 18.18, "O": 54.55, "Zn": 27.27}, "how_its_cells_were_made": "The learned potential PET-MAD-S 1.6 cooled 6 melts of about 99 atoms (starting temperature 2700 to 3100 K) at 60 to 68 K/ps, with its pressure corrected to DFT's, to 45% of their starting temperature, and then to 300 K in a few ps. VASP, in r²SCAN+rVV10 without spin, then relaxed each glass's atoms and volume at 0 K. Springs kept the hot anions from pairing. So fast a quench leaves more disorder than a real glass has, and the composition may really crystallise or unmix.", "cell": "Number 3 of 6. One cell's values scatter about the glass's.", "atoms_in_the_cell": {"Ga": 18, "O": 54, "Zn": 27}, "structure": {"method": "A learned potential's quench, last relaxed in r²SCAN+rVV10 by our DFT code.", "cubic_cell_side_angstrom": 10.623, "positions_angstrom": {"Ga": [[5.59, 5.46, 0.2], [5.87, 1.53, 3.56], [8.73, 4.72, 0.55], [2.12, 0.39, 5.65], [0.61, 5.47, 6.68], [5.29, 1.25, 6.61], [5.85, 4.34, 7.71], [8.95, 3.67, 8.47], [5.22, 9.99, 9.19], [9.63, 5.29, 3.59], [3.19, 10.04, 2.93], [2.88, 3.05, 7.5], [2.2, 7.86, 5.08], [0.37, 0.14, 3.07], [9.92, 1.56, 0.16], [0.33, 9.17, 10.53], [7.41, 8.64, 7.11], [3.58, 3.36, 0.05]], "O": [[5.98, 0.82, 8.26], [4.6, 6.95, 0.87], [9.66, 10.06, 4.17], [4.98, 5.16, 9.09], [7.43, 3.57, 7.28], [0.87, 7.25, 6.21], [0.34, 8.36, 8.88], [4.17, 1.0, 3.14], [5.51, 5.63, 6.44], [2.41, 2.45, 1.19], [3.37, 9.92, 9.64], [1.13, 10.06, 6.96], [0.19, 4.63, 5.06], [7.38, 8.68, 2.32], [10.13, 3.39, 10.51], [9.41, 9.27, 0.8], [3.88, 7.94, 5.77], [3.2, 7.42, 8.64], [8.53, 10.14, 7.07], [5.37, 5.85, 3.67], [4.67, 3.02, 6.86], [6.96, 8.43, 5.29], [0.57, 0.44, 9.95], [5.27, 3.62, 0.76], [9.04, 2.26, 4.85], [7.08, 1.39, 2.17], [5.98, 9.9, 0.19], [7.67, 3.94, 9.85], [1.54, 8.04, 0.73], [6.4, 0.66, 5.18], [8.16, 1.14, 10.34], [1.29, 1.39, 4.19], [0.57, 4.98, 2.43], [4.52, 8.83, 3.08], [6.16, 3.26, 4.13], [2.6, 4.93, 0.08], [2.01, 9.57, 4.36], [3.91, 0.18, 6.07], [8.72, 7.45, 7.45], [3.13, 2.37, 9.2], [9.64, 6.27, 0.2], [8.06, 5.34, 4.6], [8.64, 4.09, 2.34], [9.68, 7.09, 3.09], [10.08, 5.06, 8.03], [2.26, 4.79, 7.31], [7.13, 5.83, 1.11], [3.06, 3.66, 4.42], [1.59, 2.02, 6.71], [9.52, 2.0, 8.0], [2.24, 6.82, 3.53], [1.8, 10.44, 1.84], [10.1, 1.34, 1.96], [5.83, 8.62, 8.04]], "Zn": [[5.1, 9.29, 5.04], [6.61, 6.55, 5.06], [1.04, 4.03, 0.82], [8.72, 2.23, 2.92], [4.7, 4.43, 4.93], [1.87, 4.94, 3.86], [6.81, 2.43, 0.38], [8.47, 0.46, 5.37], [4.64, 7.16, 7.35], [3.24, 7.96, 10.53], [2.17, 8.95, 8.18], [0.28, 2.67, 5.3], [9.69, 6.79, 8.99], [5.69, 8.52, 1.49], [7.96, 0.87, 8.4], [7.74, 10.31, 1.11], [4.05, 6.88, 2.84], [7.73, 3.59, 5.39], [0.49, 0.97, 8.04], [0.77, 6.95, 2.04], [6.79, 4.81, 2.87], [2.74, 2.34, 3.08], [8.59, 7.52, 1.31], [10.23, 8.71, 7.02], [2.79, 5.61, 8.97], [8.52, 8.54, 3.86], [2.43, 0.76, 0.06]]}}, "density": {"method": "The volume that VASP's r²SCAN+rVV10 gave after the learned potential's quench.", "known_error": "It was 4% from the measured density (root mean square) in 45 oxide glasses and dense films.", "g_per_cm3": 5.38}, "thermal_conductivity": {"method": "Calculated by the harmonic theory of Allen and Feldman, in r²SCAN+rVV10 without spin, by our plane-wave PAW DFT code. That relaxed the cell's atoms again at its volume, to 0.003 eV/Å, and found its force constants by perturbation theory, at 500 eV and Γ. They were interpolated to 4×4×4 wavevectors, with the long-ranged forces of the Born charges. A mode's diffusivity sums its couplings to the others by the heat flux, and we gave that sum's delta function a Gaussian's standard deviation of 0.99 meV, which is four spacings of the lower half of the modes. The modes have Bose–Einstein statistics, and the structure is frozen at every temperature. Anharmonicity, the long free paths of sound waves, any electrons' heat and a film's interfaces are left out.", "known_error": "It usually reads low, and it failed its check on films. For about 55 bulk oxide glasses at room temperature, it gave a median 0.8 of the measured value, and 0.65 to 1.1 for eight in ten. About a quarter of those were measured as diffusivities, which we multiplied by our own heat capacities. For 19 oxide and nitride films the median was 0.8 too, but that range was 0.5 to 1.6, and it predicted the changes between one laboratory's films no better than assuming none. In–Zn and In–Ga–Zn oxides read 0.45 to 0.75, and no oxide of Hf or Zr could be checked. Other temperatures are nearly unchecked, and the cold values can be much lower still, as Si₃N₄'s was at 100 K.", "cautions": ["Some of these results are doubtful; see the notes after them."], "at_300_k_w_per_m_k": 0.812, "along_x_y_and_z_at_300_k_w_per_m_k": [0.848, 0.788, 0.802], "by_temperature_w_per_m_k": {"100 K": 0.485, "150 K": 0.621, "200 K": 0.711, "250 K": 0.771, "300 K": 0.812, "400 K": 0.863, "500 K": 0.891, "600 K": 0.907}, "notes_on_the_results": {"cautions": ["In this cell, the Bragg reflections are near or over our limit for a glass, so there may be some crystalline order."]}}, "dielectric_response": {"method": "Perturbation theory in r²SCAN+rVV10 by our DFT code, on a shifted 2×2×2 mesh, with the ions' part from the harmonic modes at Γ. One soft mode can dominate that part in a cell.", "known_error": "These weren't themselves checked against measurements. In 356 oxide cells both constants were a median 2% above those of a method in VASP, whose static constant erred by about 25% against measured oxides. That one was 1.6 to 1.8 times too high for five of nine films with much La or Zr, and only 0.4 to 0.6 of the four highest measured constants, those of Nb₂O₅, SrTa₂O₆, LaLuO₃ and a bismuth borate.", "electronic_dielectric_constant": 3.87, "static_dielectric_constant": 11.3, "mean_born_charges_e": {"Ga": 2.86, "O": -2.0, "Zn": 2.1}}, "run_times": ["r²SCAN+rVV10 relaxation, perturbation theory with a field and Allen–Feldman sums in our DFT code (99 atoms): 570 s on 16 vCPUs (AMD EPYC)."]}